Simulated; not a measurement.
{"formula": "RbPtSi", "space_group": "Cmce", "property": "plasma frequency and Fermi velocity", "method": {"name": "r²SCAN", "program": "The DFT code and BoltzTraP2 26.3.1", "known_error": "In our tests on 28 metals, its plasma frequencies missed the measured ones by 13% in the median and were mostly too high, most of all in the magnets Fe and FeSn, at 1.7 and 2.6 times the measured."}, "notes": ["BoltzTraP2 interpolated the bands from 13949 irreducible k-points. The sums over the Fermi surface are at 300 K, without spin–orbit coupling. The plasma frequency is Drude's, unscreened. All electrons are taken to have one mean free path λ, which isn't calculated. Correlations that make electrons heavier are left out."], "caution": "Some of these results are doubtful; see the notes after them.", "structure": {"cell": {"a": 11.442, "b": 7.806, "c": 7.806}, "sites": [["Rb", "8d", 0.1954, 0, 0], ["Pt", "8f", 0, 0.1279, 0.3721], ["Si", "8f", 0, 0.1675, 0.6674]], "relaxed_in": "r²SCAN", "starting_structure": "a calculated one from the Alexandria database"}, "values": {"plasma_frequency_eV": 3.18, "rms_fermi_velocity_1e5_m_per_s": 7.19, "resistivity_times_mean_free_path_1e-16_ohm_m2": 36.1, "lowest_plasma_frequency_eV": 0.49, "highest_plasma_frequency_eV": 3.94, "resistivity_times_mean_free_path_along_best_axis_1e-16_ohm_m2": 23.7, "resistivity_times_mean_free_path_along_worst_axis_1e-16_ohm_m2": null}, "ground_state": {"method": "r²SCAN", "program": "dft", "energy_above_hull_meV_per_atom": 0, "magnetic_order": "none"}, "notes_on_the_results": {"notes": ["The plasma frequency is 3.94 eV along c, 3.82 along b and 0.49 along a, with a root mean square of 3.18. On their own k-mesh, these sums have 0.22 states per eV and atom at the Fermi level.", "The resistivity times λ is 23.7 × 10⁻¹⁶ Ω m² along c, 25.0 along b and 1100 along a, with a harmonic mean of 36.1. A product of over 999 isn't given as a value, since it is only rough, and the k-mesh's noise can make it far too low."]}, "run_times": {"this_property": ["r²SCAN single point with band energies, 26 runs (12 atoms, 128 k-points): from 8 s (bands at 46 k-points) to 93 s (bands at 1,395 k-points) on 16 vCPUs (Intel Xeon), summing to 20 min.", "BoltzTraP2, band interpolation and Boltzmann transport, 5 runs (12 atoms, 4 bands): from 3 s (270 irreducible k-points) to 15 s (1,827 irreducible k-points) on 4 vCPUs (AMD EPYC), summing to 33 s.", "BoltzTraP2, band interpolation and Boltzmann transport, 2 runs (12 atoms, 4 bands): 90 s (4,860 irreducible k-points) and 13 min (13,949 irreducible k-points) on 32 vCPUs.", "Together these used 13 vCPU-hours."]}}